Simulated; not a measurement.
{"formula": "HfZr5Al2", "space_group": "Pbam", "property": "orbital make-up of the electronic states", "method": {"name": "r²SCAN, with Löwdin's projections of the states", "program": "our DFT code", "known_error": "In our tests on 61 crystals, our DFT code and VASP agreed within 0.05 eV on a centre and 1 point on a share nine times in ten, but another choice of orbitals often changes a share by 10 to 60% of itself, and typically moves a centre by 0.1 eV, or by 0.3 for an early metal's d and 0.7 for a metal's p."}, "notes": ["Our DFT code projects the states on free atoms' orbitals, made orthogonal by Löwdin's method, and our own script averages over energy, so counts and shares are approximate.", "A shell's centre is the mean energy of the middle 80% of its filled states, over all its element's atoms, and its marks are the means around their 10% and 90% points. Its count includes its share of the bonds, so a formally empty shell has one too.", "Energies are from the Fermi level, and states are counted down to −17 eV. A shell may have gaps between its marks, so its centre is a mean and needn't be a level. Weight in a distant band can pull a mark far out, and the centre too.", "Densities of states are of both spins, and are converged to about 5%, except beside narrow peaks and in dips. Those at the Fermi level are averaged over about 0.1 eV, so beside a steep edge they take in its tail.", "The rest of the states lies in shells that aren't named, such as most elements' outer s, or in no orbital, as between the atoms. Most metals' empty p shells aren't projected on, so their neighbours' counts and shares take in part of that weight.", "These states are calculated without spin–orbit coupling, which would split Hf 5d."], "structure": {"cell": {"a": 6.174, "b": 12.359, "c": 4.367}, "sites": [["Hf", "2a", 0, 0, 0], ["Zr", "2c", 0, 0.5, 0], ["Zr", "4g", 0.0001, 0.2492, 0], ["Zr", "4h", 0.2495, 0.8755, 0.5], ["Al", "4h", 0.2478, 0.1242, 0.5]], "relaxed_in": "r²SCAN", "starting_structure": "a calculated one from the Alexandria database"}, "values": {"filled_shells": {"Hf 5d": {"electrons_per_atom": 3.0, "centre_eV": -1.62, "lower_mark_eV": -3.8, "upper_mark_eV": -0.4}, "Zr 4d": {"electrons_per_atom": 3.1, "centre_eV": -1.56, "lower_mark_eV": -3.6, "upper_mark_eV": -0.3}, "Al 3p": {"electrons_per_atom": 2.4, "centre_eV": -2.33, "lower_mark_eV": -4.0, "upper_mark_eV": -1.0}}, "states_at_the_fermi_level_per_eV_per_atom": 0.7, "mean_states_per_eV_per_atom_in_ranges_from_the_fermi_level": {"−1.5 to 0 eV": 0.88, "−0.3 to 0 eV": 0.81, "0 to 0.3 eV": 0.6, "0 to 1.5 eV": 0.86}, "shares_at_the_fermi_level_percent": {"Zr 4d": 70, "Hf 5d": 13, "Al 3p": 7, "the rest": 11}, "states_at_the_fermi_level_per_eV_per_atom_of_its_element": {"Hf 5d": 0.71, "Zr 4d": 0.78, "Al 3p": 0.2}}, "ground_state": {"method": "r²SCAN", "program": "our DFT code", "energy_above_hull_meV_per_atom": 14, "magnetic_order": "none"}, "notes_on_the_results": {"notes": ["Within 1.5 eV of the Fermi level the density of states, per eV and atom and averaged over about 0.1 eV, is highest (1.61) at +0.60 eV. It stays above half of that from +0.33 to +1.03 eV. Within 1.5 eV of the Fermi level it is lowest (0.14) at +1.35 eV."]}, "run_times": {"this_property": ["Our DFT code, r²SCAN single point with density of states (16 atoms, 144 k-points, 990-point k-mesh for the density of states): 52 s on 16 vCPUs (AMD EPYC)."]}}